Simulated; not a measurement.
{"material": "amorphous SiO₂/largely crystalline HfO₂ with an oxide layer of 75% Nb and 25% Zr", "family": "dipole layers between amorphous silica and largely crystalline hafnia", "design": {"dopant": "Nb", "codopant": "Zr", "share": 25}, "added_cations_1e14_per_cm2": {"Nb": 5.44, "Zr": 1.81}, "method": "Learned potentials made this structure. NEP89 quenched the two films, and PET-MAD relaxed them, and then, with every mass set to 25 u, melted the middle of the stack at 5000 K, held it at 3200 K for 4.5 ps, cooled it to 1400 K in 9 ps and then to 100 K, and relaxed it. r²SCAN at 500 eV (PAW, Γ point, dipole correction) then relaxed it for up to 12 steps, towards 0.12 eV/Å. Atoms tagged 0 stayed where the potentials put them, and those tagged 2 moved as one body. The undoped stacks' and crystalline oxides' values were calculated beforehand in the DFT code, with the same PAW files. A threshold shift is the vacuum step of a blank, which is the same stack with a layer of HfO₂, less this stack's.", "check_against_measurements": "This method missed its check: for six elements, differences between mean shifts were 0.32 V off, where 0.25 was allowed and predicting no change gives 0.44. That supports a large change's direction, and not its size. The other quantities are unchecked. No measured shift was compared for Nb. No measured shift was compared for Zr.", "limits": "There is no silicon channel, gate metal or fixed charge, and the layer was put at the interface by hand. The potentials have no explicit long-range electrostatics. PET-MAD's energies favour large dipoles more than r²SCAN's do, so it probably exaggerates differences between layers. The slab's free faces can set its gap. The melt's height is fixed by an assumed volume for each oxide, which the added thickness mostly repeats.", "note": "This is one small glass. Its step scatters from glass to glass by 0.6 to 1.2 V, depending on the layer, so only the mean of many is a prediction. A state's shares are as the DFT code divides it among the atoms, and another division would give other shares.", "zero_of_the_shifts": "The blank only adds HfO₂ to HfO₂, which should shift nothing, yet its vacuum step lies 0.26 ± 0.05 V from that of the stack with no layer, for an unknown cause. So the zero of these shifts is unsure by about that much, and those from the blank were mostly more negative than the measured ones. This layer's mean shift is negative from the blank and positive from the stack with no layer, so the calculation doesn't show which way it moves a threshold.", "threshold_shift_of_all_cells_V": {"mean": -0.156, "standard_error": 0.06, "cells": 126, "mean_from_the_stack_with_no_layer": 0.112}, "r2SCAN": {"vacuum_step_hafnia_less_silica_eV": -1.044, "slab_gap_eV": 2.95, "highest_filled_state_shares": {"O": 0.95, "Si": 0.0, "Hf": 0.05, "Nb": 0.0, "Zr": 0.0}, "lowest_empty_state_shares": {"O": 0.33, "Si": 0.01, "Hf": 0.02, "Nb": 0.63, "Zr": 0.02}, "threshold_shift_V": -0.526, "largest_force_left_eV_per_angstrom": 0.058, "dopants": {"Nb": {"effective_coordination_number": 4.78, "oxygen_bond_angstrom": 1.918, "share_of_its_oxygens_on_Si": 0.22, "share_of_its_oxygens_on_Hf": 0.43}, "Zr": {"effective_coordination_number": 5.7, "oxygen_bond_angstrom": 2.128, "share_of_its_oxygens_on_Si": 0.08, "share_of_its_oxygens_on_Hf": 0.75}}, "Si_O_Si_bridges": 45, "oxygens_on_one_Si": 6, "O_O_bonds": 0}, "structure_from_the_learned_potentials": {"cell_angstrom": [10.5, 10.5, 30.0], "elements": "O Si Si O O Si Si O O Si O O O O O O Si Si O O O O O Si O O O O O Si O O Si Si Si O O O O O Si O Si O O Si O Si O O O O O O Si Si Si O Si O Si O O O O O Si Si Si O O O O O O O Hf O O Hf Hf O Hf O Hf O O Hf O O O Hf O O Hf O Hf O O Hf O O O O Hf O O O Hf Hf O O O Hf O Hf O Hf O O O Hf O Hf O Hf O O O Hf O O Hf O O Hf O Hf O O O Hf O O Nb O Nb O O Zr Zr O O O O O O O Nb O O O O O Nb O Nb Nb O O O", "tags": "011101101001001000001100111100000101100011010011010001100011010011011000122121121211212112122221111211222212211222212111211221121211122122112122111111111111111111111111111", "positions_angstrom": [[3.617, 1.126, 7.575], [1.687, 1.014, 10.965], [7.955, 0.927, 12.302], [8.424, 1.059, 10.725], [2.63, 7.328, 5.748], [6.439, 5.718, 12.343], [2.654, 3.141, 12.892], [6.095, 4.151, 5.985], [4.134, 7.789, 16.051], [1.507, 3.139, 6.371], [9.418, 0.23, 6.202], [1.306, 8.056, 9.811], [2.141, 4.634, 6.132], [0.182, 6.115, 6.194], [5.928, 2.761, 10.324], [10.441, 2.784, 6.039], [6.279, 2.517, 6.175], [1.749, 6.162, 6.524], [7.219, 9.412, 7.054], [8.988, 1.961, 8.125], [2.003, 10.02, 11.527], [7.532, 0.273, 15.239], [2.459, 2.173, 5.474], [8.832, 9.543, 7.155], [6.434, 4.114, 12.362], [4.181, 8.568, 11.06], [9.642, 7.47, 11.168], [2.18, 7.283, 12.224], [9.32, 8.074, 6.758], [2.61, 7.685, 8.844], [4.846, 8.746, 6.515], [6.202, 2.205, 7.774], [6.778, 5.261, 6.976], [9.404, 6.862, 12.668], [9.443, 6.507, 7.13], [0.363, 1.067, 10.038], [6.394, 1.402, 12.409], [1.699, 2.822, 7.966], [9.465, 6.393, 8.762], [7.808, 2.2, 5.724], [1.439, 5.835, 12.033], [5.897, 6.473, 11.005], [3.26, 8.761, 6.291], [0.872, 5.633, 10.523], [5.09, 1.649, 5.459], [9.194, 1.832, 6.5], [2.899, 1.543, 10.027], [2.87, 8.744, 12.034], [9.324, 9.931, 8.653], [7.931, 6.182, 12.691], [3.969, 6.852, 9.157], [2.619, 8.9, 7.769], [6.53, 4.688, 8.475], [0.116, 5.806, 12.982], [5.675, 2.752, 11.912], [3.077, 2.262, 8.602], [6.088, 8.315, 7.421], [6.265, 6.781, 6.931], [0.062, 6.919, 9.924], [1.639, 2.056, 12.22], [3.602, 1.123, 5.944], [4.174, 2.732, 12.494], [8.343, 5.433, 6.631], [1.749, 6.509, 8.132], [8.113, 9.914, 12.849], [9.457, 7.918, 13.88], [5.746, 3.326, 8.852], [9.376, 0.909, 9.393], [5.079, 7.558, 10.142], [5.972, 8.356, 9.054], [3.092, 10.142, 5.441], [4.138, 3.494, 8.702], [6.851, 4.491, 18.795], [0.309, 7.929, 22.535], [0.358, 9.68, 24.49], [9.034, 8.741, 16.36], [1.724, 9.679, 23.015], [1.564, 7.803, 18.603], [3.632, 2.807, 17.307], [6.973, 2.672, 23.034], [0.063, 7.845, 20.373], [5.562, 0.927, 22.545], [5.525, 3.948, 17.253], [3.937, 8.214, 19.423], [9.564, 4.423, 24.126], [4.56, 0.271, 15.462], [8.417, 9.676, 24.555], [0.28, 4.406, 20.333], [4.4, 5.002, 18.656], [8.084, 4.422, 22.747], [6.314, 2.881, 15.6], [6.973, 6.173, 23.033], [3.16, 9.677, 24.55], [8.418, 6.176, 24.555], [1.724, 2.678, 23.012], [4.162, 5.05, 15.929], [5.633, 7.866, 20.452], [4.389, 2.781, 20.402], [6.274, 9.994, 17.651], [6.976, 9.674, 23.029], [1.379, 9.468, 20.828], [4.304, 6.143, 20.86], [5.603, 2.672, 24.506], [5.557, 4.422, 22.547], [1.723, 6.179, 23.015], [2.839, 7.929, 22.731], [9.603, 4.767, 18.456], [8.087, 7.924, 22.742], [9.563, 7.925, 24.125], [5.531, 4.447, 20.45], [6.836, 6.136, 20.875], [5.558, 7.918, 22.547], [8.417, 2.672, 24.559], [9.565, 0.926, 24.124], [5.604, 6.171, 24.506], [2.523, 9.725, 19.111], [0.307, 4.428, 22.534], [6.115, 1.146, 20.206], [8.705, 1.516, 17.028], [9.481, 6.054, 20.678], [0.36, 2.678, 24.491], [2.784, 2.634, 19.287], [6.873, 2.819, 20.96], [4.306, 4.426, 24.128], [5.602, 9.675, 24.496], [2.984, 6.284, 19.396], [1.521, 6.206, 20.829], [2.841, 0.926, 22.729], [9.91, 2.576, 19.583], [4.306, 7.925, 24.128], [6.314, 9.693, 20.888], [8.045, 0.656, 19.532], [10.177, 0.576, 20.198], [2.837, 4.431, 22.731], [0.359, 6.176, 24.492], [0.366, 7.648, 16.872], [0.312, 0.932, 22.533], [4.307, 0.925, 24.126], [1.632, 1.029, 19.364], [1.62, 3.0, 20.951], [8.09, 0.925, 22.739], [8.115, 6.043, 19.19], [3.16, 2.678, 24.542], [3.16, 6.179, 24.547], [4.929, 0.644, 17.317], [9.009, 3.685, 15.887], [7.976, 2.174, 15.264], [6.59, 8.048, 14.894], [1.171, 5.903, 16.371], [8.312, 9.436, 18.423], [2.268, 4.153, 16.217], [5.383, 6.112, 13.525], [2.35, 3.264, 14.477], [9.516, 7.475, 18.503], [1.864, 4.509, 18.906], [2.467, 4.649, 12.321], [9.174, 9.231, 20.59], [3.072, 10.165, 17.224], [9.715, 3.027, 17.582], [10.336, 10.004, 18.501], [5.938, 2.076, 18.182], [3.358, 9.15, 13.531], [1.463, 8.853, 15.717], [0.937, 2.79, 17.039], [3.272, 9.303, 15.411], [8.632, 1.937, 13.442], [5.397, 6.496, 15.359], [8.086, 9.08, 14.665], [6.587, 5.66, 16.435], [4.221, 0.493, 19.255], [7.022, 7.781, 18.93]]}, "structure_after_r2SCAN": {"cell_angstrom": [10.5, 10.5, 30.0], "elements": "O Si Si O O Si Si O O Si O O O O O O Si Si O O O O O Si O O O O O Si O O Si Si Si O O O O O Si O Si O O Si O Si O O O O O O Si Si Si O Si O Si O O O O O Si Si Si O O O O O O O Hf O O Hf Hf O Hf O Hf O O Hf O O O Hf O O Hf O Hf O O Hf O O O O Hf O O O Hf Hf O O O Hf O Hf O Hf O O O Hf O Hf O Hf O O O Hf O O Hf O O Hf O Hf O O O Hf O O Nb O Nb O O Zr Zr O O O O O O O Nb O O O O O Nb O Nb Nb O O O", "tags": "011101101001001000001100111100000101100011010011010001100011010011011000122121121211212112122221111211222212211222212111211221121211122122112122111111111111111111111111111", "positions_angstrom": [[3.617, 1.126, 7.575], [1.7, 1.03, 10.978], [8.054, 1.039, 12.258], [8.42, 1.136, 10.664], [2.63, 7.328, 5.748], [6.486, 5.78, 12.32], [2.709, 3.186, 12.856], [6.095, 4.151, 5.985], [4.308, 7.97, 16.052], [1.507, 3.139, 6.371], [9.418, 0.23, 6.202], [1.308, 8.076, 9.796], [2.141, 4.634, 6.132], [0.182, 6.115, 6.194], [5.957, 2.779, 10.325], [10.441, 2.784, 6.039], [6.279, 2.517, 6.175], [1.749, 6.162, 6.524], [7.219, 9.412, 7.054], [8.988, 1.961, 8.125], [2.018, 10.037, 11.541], [7.826, 0.48, 15.156], [2.459, 2.173, 5.474], [8.832, 9.543, 7.155], [6.419, 4.182, 12.362], [4.192, 8.586, 11.018], [9.66, 7.486, 11.149], [2.218, 7.316, 12.223], [9.32, 8.074, 6.758], [2.61, 7.685, 8.844], [4.846, 8.746, 6.515], [6.202, 2.205, 7.774], [6.778, 5.261, 6.976], [9.455, 6.888, 12.652], [9.443, 6.507, 7.13], [0.37, 1.064, 10.056], [6.492, 1.482, 12.442], [1.699, 2.822, 7.966], [9.465, 6.393, 8.762], [7.808, 2.2, 5.724], [1.483, 5.864, 12.004], [5.949, 6.488, 10.958], [3.26, 8.761, 6.291], [0.895, 5.662, 10.504], [5.09, 1.649, 5.459], [9.194, 1.832, 6.5], [2.903, 1.544, 10.025], [2.913, 8.773, 12.022], [9.324, 9.931, 8.653], [7.992, 6.188, 12.684], [3.969, 6.852, 9.157], [2.619, 8.9, 7.769], [6.53, 4.688, 8.475], [0.166, 5.829, 12.962], [5.72, 2.79, 11.913], [3.077, 2.262, 8.602], [6.088, 8.315, 7.421], [6.265, 6.781, 6.931], [0.069, 6.934, 9.907], [1.676, 2.079, 12.235], [3.602, 1.123, 5.944], [4.211, 2.725, 12.46], [8.343, 5.433, 6.631], [1.749, 6.509, 8.132], [8.287, 10.031, 12.79], [9.536, 7.974, 13.832], [5.746, 3.326, 8.852], [9.395, 0.917, 9.378], [5.085, 7.556, 10.128], [5.972, 8.356, 9.054], [3.092, 10.142, 5.441], [4.138, 3.494, 8.702], [7.161, 4.693, 18.649], [0.626, 8.139, 22.392], [0.675, 9.89, 24.347], [9.269, 8.933, 16.274], [2.041, 9.889, 22.872], [1.86, 8.012, 18.468], [3.947, 2.977, 17.186], [7.29, 2.882, 22.89], [0.367, 8.045, 20.251], [5.878, 1.137, 22.402], [5.816, 4.146, 17.132], [4.243, 8.43, 19.298], [9.881, 4.633, 23.982], [4.817, 0.421, 15.331], [8.734, 9.886, 24.412], [0.607, 4.621, 20.182], [4.714, 5.202, 18.532], [8.401, 4.632, 22.604], [6.598, 3.074, 15.476], [7.29, 6.383, 22.89], [3.476, 9.887, 24.406], [8.735, 6.386, 24.412], [2.041, 2.888, 22.869], [4.387, 5.232, 15.848], [5.939, 8.074, 20.312], [4.706, 2.989, 20.273], [6.536, 10.221, 17.548], [7.293, 9.884, 22.886], [1.68, 9.667, 20.693], [4.609, 6.35, 20.72], [5.92, 2.882, 24.362], [5.874, 4.632, 22.404], [2.039, 6.389, 22.872], [3.156, 8.139, 22.588], [9.903, 4.975, 18.316], [8.404, 8.134, 22.598], [9.88, 8.135, 23.982], [5.846, 4.65, 20.315], [7.15, 6.343, 20.734], [5.875, 8.128, 22.403], [8.734, 2.882, 24.415], [9.882, 1.136, 23.981], [5.92, 6.38, 24.363], [2.82, 9.922, 18.986], [0.624, 4.637, 22.39], [6.431, 1.363, 20.049], [8.961, 1.74, 16.916], [9.792, 6.252, 20.549], [0.677, 2.888, 24.348], [3.102, 2.81, 19.166], [7.188, 3.028, 20.812], [4.623, 4.636, 23.984], [5.919, 9.884, 24.353], [3.304, 6.494, 19.255], [1.84, 6.406, 20.676], [3.158, 1.136, 22.586], [10.224, 2.784, 19.462], [4.623, 8.135, 23.984], [6.611, 9.902, 20.722], [8.366, 0.872, 19.397], [10.486, 0.774, 20.072], [3.154, 4.641, 22.588], [0.676, 6.386, 24.348], [0.624, 7.848, 16.769], [0.629, 1.142, 22.39], [4.624, 1.135, 23.982], [1.936, 1.221, 19.261], [1.943, 3.225, 20.804], [8.407, 1.135, 22.595], [8.419, 6.246, 19.061], [3.477, 2.887, 24.399], [3.477, 6.389, 24.403], [5.193, 0.866, 17.18], [9.322, 3.874, 15.751], [8.264, 2.395, 15.138], [6.721, 8.281, 14.837], [1.439, 6.106, 16.263], [8.594, 9.639, 18.314], [2.51, 4.353, 16.156], [5.467, 6.299, 13.477], [2.482, 3.389, 14.441], [9.807, 7.688, 18.398], [2.187, 4.706, 18.734], [2.52, 4.672, 12.232], [9.473, 9.429, 20.457], [3.329, 10.405, 17.104], [10.001, 3.209, 17.48], [10.624, 10.218, 18.368], [6.243, 2.283, 18.054], [3.508, 9.194, 13.472], [1.678, 9.089, 15.637], [1.223, 2.938, 16.968], [3.495, 9.487, 15.335], [8.81, 2.097, 13.288], [5.582, 6.709, 15.299], [8.266, 9.25, 14.611], [6.831, 5.874, 16.306], [4.503, 0.726, 19.115], [7.309, 7.973, 18.782]]}, "run_times": ["melt and quench of 2 cells with the learned potential PET-MAD, 64 runs (171 atoms): 4,089 to 6,558 s each on 4 vCPUs (AMD EPYC).", "r²SCAN relaxation, 128 runs (171 atoms): 105 to 1,025 s each on 16 vCPUs (AMD EPYC, Intel Xeon).", "HSE06 single point, 4 runs (171 atoms): 503 to 756 s each on 16 vCPUs (AMD EPYC)."]}